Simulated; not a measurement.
{"property": "adsorption energy", "adsorbate": "C4F6", "adsorbate_name": "hexafluorobutadiene", "adsorbate_formula": "C4F6", "surface": "α-quartz SiO₂(0001) with 9.7 geminal silanols per nm²", "series": ["Adsorption of the fluorocarbons on α-quartz SiO₂(0001) with 9.7 geminal silanols per nm², changing the carbon frame", "Adsorption of C4F6 on hydroxylated SiO₂, changing its form and face"], "definition": "The energy of the slab with one adsorbate, less those of the relaxed clean slab and the free adsorbate, so that a negative one means binding. It has no zero-point, thermal or spin–orbit term.", "method": "Plane-wave PAW DFT, with a dipole correction and Gaussian smearing of 0.01 eV, extrapolated to none. r²SCAN+rVV10 relaxed the slabs at a cutoff of 570 eV with the Γ point. rev-vdW-DF2, RPBE-D3, HSE06-D3 and ωB97M-V are self-consistent single points on those structures, at 510 eV (570 for ωB97M-V). D3 is the dftd3 library's, with zero damping for RPBE and Becke–Johnson damping for HSE06. The free adsorbate is in a box, at Γ, relaxed from a conformer that the learned potential OrbMol chose. The DFT code's cutoffs are the middle of a smooth edge, and its single points have its search for lower electronic states. The slab's runs have no spin, and that with the adsorbate was tested for a magnetic state.", "slab": "The slab was cut from the bulk crystal, with five planes of Si. Its lowest layers are held at the bulk's places, and their cut bonds are capped with OH. Its top was annealed with the learned potential PET-MAD-S 1.6, and r²SCAN+rVV10 then chose among several forms. Its cell has 35 Si, 84 O and 28 H, and one adsorbate on one side, which is 0.70 per nm².", "search": "The learned potential PET-MAD with D3 and another learned potential proposed poses from 240 starts and 64 further moves. DFT took a few steps in 10 trials, and went on to relax 4. The search was for the whole molecule, and didn't look for its reactions, whose products may lie much lower. Starts were put in contact, so a barrier may lie between the gas and a structure here.", "known_errors": "Against 14 measured energies of small molecules on hydroxylated silica, r²SCAN+rVV10 failed our check. It missed them by 0.51 eV on average (95% of their mean), mostly binding too strongly, and changes between like cases by 0.30 eV (326%). The other methods' errors in the energies were 83% in rev-vdW-DF2, 78% in RPBE-D3, 101% in HSE06-D3 and 93% in ωB97M-V. All but one of those cases set a powder against the best site of a small patch of glass, which has deep hollows and strained Si. They leave out additions across a Si–O bond, by a rule made after the first results. On quartz, the one crystal, r²SCAN+rVV10's error was 5%. None of those adsorbates had F. In 76 adsorptions of molecules on silicon and, less often, its oxide and nitride, mostly weak ones, the mean differences from our values corrected to CCSD(T) were 8% (0.05 eV) for r²SCAN+rVV10, 10% for rev-vdW-DF2, 12% for ωB97M-V, 15% for RPBE-D3 and 17% for HSE06-D3. In 70 random cases, two searches that were at least as thorough as this one differed by over 0.05 eV in five (by up to 1.2 eV, or about 50%), and in a sixth only one of them found a minimum with the molecule whole. So a lower structure is missed in a few per cent or more. In 25 cases, 1.3 to 2 times the area moved the energy by 0.02 eV on average (1%), and 0.19 at most. In 27 cases on nine crystalline faces, a slab half as thick again moved it by 0.01 eV on average (1%) and 0.08 at most, but on rutile TiO₂(110) the thickness moved it by up to 0.3 eV (12%).", "adsorption_energy_eV": {"r²SCAN+rVV10": -0.47, "rev-vdW-DF2": -0.33, "RPBE-D3": -0.27, "HSE06-D3": -0.34, "ωB97M-V": -0.46}, "agreement": "The 5 functionals agree on the sign. They span 0.20 eV, or 43% of r²SCAN+rVV10's value.", "in_r²SCAN+rVV10": {"geometry": {"about": "A bond here is a distance within 0.4 Å of the sum of two covalent radii, or 0.3 Å with H.", "binding": "No atom of it is within bonding distance of the surface, and it has no ordinary hydrogen bond.", "pair_that_comes_nearest_to_a_bond_ang": {"adsorbate C to surface O": 2.91}, "height_of_its_lowest_F_over_the_outermost_O_ang": 1.58, "largest_move_in_the_slab_but_for_H_ang": {"O": 0.06}, "shortest_distance_to_its_periodic_images_ang": 7.71}, "parts_of_the_energy_eV": {"straining_the_slab": 0.02, "straining_the_adsorbate": 0.0, "joining_the_two_in_those_shapes": -0.49}, "rVV10's_term_within_the_whole_eV": -0.29, "bader_charges_e": {"net_on_the_adsorbate's_atoms": -0.02}, "dipole_of_the_free_adsorbate_debye": 1.0, "shift_of_the_vacuum_level_on_adsorption_eV": 0.04, "structure": {"about": "In Å, from the slab's nearest atom, with z along the outward normal.", "cell_ang": [[12.878, 0.0, 0.0], [-6.439, 11.153, 0.0], [0.0, 0.0, 30.0]], "adsorbate": ["F -0.96 -3.09 2.17", "C -1.95 -2.32 2.55", "F -3.02 -3.01 2.87", "C -1.88 -0.99 2.58", "F -0.69 -0.42 2.27", "C -2.96 -0.09 2.89", "F -2.72 0.85 3.83", "C -4.15 -0.09 2.30", "F -5.13 0.71 2.62", "F -4.49 -0.91 1.33"], "nearest_atoms_of_the_slab": ["H 0.00 0.00 0.00", "H -2.51 -1.24 -0.28", "H -3.78 -3.21 -0.16", "O -2.82 -3.02 -0.14", "H -4.70 1.59 -0.19", "O 0.94 0.23 -0.11", "O -2.08 -0.38 -0.46", "O -3.74 1.76 -0.13", "O -5.22 -1.39 -1.63", "H -7.04 0.37 -0.23", "O -7.38 -1.40 -0.12", "O -1.14 -5.15 -0.43", "H 0.85 -4.78 -0.12", "O -5.71 -3.54 -0.42", "O -6.64 1.23 -0.43", "Si -6.46 -2.29 -1.13", "Si -2.81 0.89 -1.15", "Si -1.88 -3.90 -1.14", "O -0.63 -2.99 -1.61", "H -1.55 -6.02 -0.24", "O 1.80 -4.59 -0.12"]}}, "orbital_levels_from_the_vacuum_eV": {"about": "A thin slab's edges differ from a thick crystal's, and may be those of either face. An empty level within 1.2 eV of the vacuum is left out.", "r²SCAN+rVV10": {"clean_slab_over_the_whole_zone": {"highest_filled": -8.37, "lowest_empty": -1.91}, "free_adsorbate": {"highest_filled": -6.39, "lowest_empty": -1.8}, "with_the_adsorbate_on_the_mesh": {"highest_filled": -6.46, "lowest_empty": -1.96, "shares_of_those_on_the_adsorbate": [0.99, 0.05]}}, "HSE06": {"clean_slab_over_the_whole_zone": {"highest_filled": -9.29, "lowest_empty": -1.64}, "free_adsorbate": {"highest_filled": -7.12, "lowest_empty": -1.49}, "with_the_adsorbate_on_the_mesh": {"highest_filled": -7.16, "lowest_empty": -1.68, "shares_of_those_on_the_adsorbate": [0.99, 0.04]}}}, "runs_below": "They are those on the slab with its adsorbate, and any that ran out of memory. The references' had like inputs, and are left out with their warnings. The first steps were stopped after six on purpose, which the DFT code can call a failure.", "run_times": ["relaxations with a learned potential, and not DFT (157 atoms): 28 s on one shared H100.", "search for poses with the learned potential PET-MAD-S 1.6.0 and D3 (157 atoms): 3,739 s on 16 vCPUs (AMD EPYC).", "r²SCAN+rVV10 first steps from several poses in the DFT code, 3 runs (157 atoms): 160 to 430 s each on 8 vCPUs (AMD EPYC).", "r²SCAN+rVV10 relaxation, 4 runs (157 atoms): 61 to 142 s each on 8 vCPUs (AMD EPYC).", "r²SCAN+rVV10 single point, 2 runs (157 atoms): 217 to 395 s each on 8 vCPUs (AMD EPYC).", "rev-vdW-DF2 and RPBE single points (157 atoms): 45 s on 8 vCPUs (AMD EPYC).", "HSE06 single point (157 atoms): 17 s on one H200.", "ωB97M-V single point (157 atoms): 20 s on one H200."]}